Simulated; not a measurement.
{"material": "amorphous Si₀.₉Ti₀.₁O₁.₇₁N₀.₁₉ on GaN", "family": "amorphous insulators on GaN and silicon carbide", "design": {"channel": "GaN", "host": "Si", "guest": "Ti", "share": 0.1, "nitrogen": 0.1}, "what": "one periodic stack of amorphous Si₀.₉Ti₀.₁O₁.₇₁N₀.₁₉ and GaN(0001), with two interfaces", "formula": "Ga120Ti4H18N128O79Si37", "method": "Quenched from the melt with the learned potential PET-MAD, and partly relaxed in r²SCAN with the channel's inner planes held. The barriers use this stack's line-up, HSE06 edges for the channel, and dielectric-dependent PBE0 edges for the vibrating glass. The channel is two mirrored halves, whose backs are capped with hydrogen and face each other across a gap.", "check_against_measurements": {"summary": "Barriers for holes were compared with 18 photoemission values from three groups, mostly of simple oxides on GaN. A change of insulator within one group's values was 0.63 eV off, against 1.03 eV for predicting no change, but among the metal oxides alone it was hardly better than predicting no change. Barriers for electrons failed the same check (1.6 eV off, no better than no change), and oxynitrides, the interface's own dipole and the other properties are unchecked.", "properties": {"barrier for holes": {"bar": "missed, with an error in a change of 0.63 eV, where 0.5 was allowed and predicting no change gives 1.03", "least_change_taken_as_resolved": "0.65 eV"}}, "failed": {"barrier for electrons": "an error in a change of 1.63 eV, against a bar of 0.50 and 1.60 for predicting no change"}}, "known_limit": "Against 12 measured cases on GaN and SiC, ten of this method's conduction edges were within about 0.8 eV, as often high as low. MgO's was about 3 eV too low, and that of an oxide of Al and Ti 1.5 eV too high. So a change in the barrier for electrons between insulators was no better than predicting none.", "caveats": ["By our own rule, a cell is partly crystallised if its cations' strongest Bragg peak is over half a perfect crystal's. Glassy ones have 0.15 to 0.4 of it, and some lie between.", "The hybrid's gaps of these glasses can miss those of real films by about 2 eV either way. Silica's is 9.9 eV against a measured 8.9 (Afanas'ev and Stesmans, 2000), and MgO's barriers on GaN are 2.3 eV for holes and 0.1 for electrons, against a measured 1.2 and 2.8 (Supardan and colleagues, 2019)."], "against_photoemission": "This very pair wasn't compared. In the check's SiO₂ on GaN, the barrier for holes is within 0.1 eV of the median of 2 series of measurements (whose values span 1.2 eV). Nitrogen moves the valence edge, and this design may miss by another amount.", "quench_ps": 13.8, "partly_crystallised": false, "strongest_bragg_peak_of_the_cations": 0.2, "barriers_ev": {"electrons": 2.84, "holes": 1.407}, "r2scan_gap_at_one_k_point_ev": 1.692, "largest_force_left_ev_angstrom": 0.103, "structure_from_learned_potential": {"lattice_angstrom": [[9.567, 5.524, 0.0], [-9.567, 5.524, 0.0], [0.0, 0.0, 46.38]], "sites_fractional": [["Ga", 0.0023, 0.4987, 0.6089], ["Ga", 0.1572, 0.8348, 0.6075], ["Ga", 0.9934, 0.9991, 0.6033], ["Ga", 0.162, 0.3352, 0.6059], ["Ga", 0.3343, 0.682, 0.6021], ["Ga", 0.3341, 0.1778, 0.607], ["Ga", 0.4972, 0.5074, 0.6047], ["Ga", 0.6688, 0.836, 0.6036], ["Ga", 0.4867, 0.9871, 0.6026], ["Ga", 0.6682, 0.3348, 0.6077], ["Ga", 0.8314, 0.6653, 0.6023], ["Ga", 0.8277, 0.1648, 0.6019], ["N", 0.1586, 0.6676, 0.592], ["N", 0.3264, 0.0047, 0.5934], ["N", 0.164, 0.1682, 0.5918], ["N", 0.3313, 0.5081, 0.5919], ["N", 0.5057, 0.836, 0.5878], ["N", 0.5043, 0.3422, 0.5924], ["N", 0.665, 0.666, 0.5907], ["N", 0.8294, 0.0008, 0.5893], ["N", 0.6535, 0.1627, 0.5915], ["N", 0.8361, 0.4995, 0.5918], ["N", 0.9951, 0.8326, 0.5895], ["N", 0.9988, 0.335, 0.5909], ["Ga", 0.1635, 0.6661, 0.5496], ["Ga", 0.3313, 0.0007, 0.5498], ["Ga", 0.1665, 0.1669, 0.5495], ["Ga", 0.333, 0.5008, 0.5491], ["Ga", 0.5013, 0.8339, 0.5471], ["Ga", 0.5015, 0.3345, 0.5498], ["Ga", 0.6663, 0.6664, 0.5485], ["Ga", 0.8328, 0.9999, 0.5481], ["Ga", 0.6645, 0.1666, 0.5491], ["Ga", 0.8344, 0.4993, 0.5496], ["Ga", 0.9999, 0.8332, 0.5484], ["Ga", 0.0008, 0.3348, 0.5492], ["N", 0.0, 0.5, 0.5352], ["N", 0.1667, 0.8333, 0.5352], ["N", 0.0, 0.0, 0.5352], ["N", 0.1667, 0.3333, 0.5352], ["N", 0.3333, 0.6667, 0.5352], ["N", 0.3333, 0.1667, 0.5352], ["N", 0.5, 0.5, 0.5352], ["N", 0.6667, 0.8333, 0.5352], ["N", 0.5, 0.0, 0.5352], ["N", 0.6667, 0.3333, 0.5352], ["N", 0.8333, 0.6667, 0.5352], ["N", 0.8333, 0.1667, 0.5352], ["Ga", 0.0, 0.5, 0.493], ["Ga", 0.1667, 0.8333, 0.493], ["Ga", 0.0, 0.0, 0.493], ["Ga", 0.1667, 0.3333, 0.493], ["Ga", 0.3333, 0.6667, 0.493], ["Ga", 0.3333, 0.1667, 0.493], ["Ga", 0.5, 0.5, 0.493], ["Ga", 0.6667, 0.8333, 0.493], ["Ga", 0.5, 0.0, 0.493], ["Ga", 0.6667, 0.3333, 0.493], ["Ga", 0.8333, 0.6667, 0.493], ["Ga", 0.8333, 0.1667, 0.493], ["N", 0.1667, 0.6667, 0.4792], ["N", 0.3333, 1.0, 0.4792], ["N", 0.1667, 0.1667, 0.4792], ["N", 0.3333, 0.5, 0.4792], ["N", 0.5, 0.8333, 0.4792], ["N", 0.5, 0.3333, 0.4792], ["N", 0.6667, 0.6667, 0.4792], ["N", 0.8333, 1.0, 0.4792], ["N", 0.6667, 0.1667, 0.4792], ["N", 0.8333, 0.5, 0.4792], ["N", 0.0, 0.8333, 0.4792], ["N", 1.0, 0.3333, 0.4792], ["Ga", 0.1667, 0.6667, 0.437], ["Ga", 0.3333, 1.0, 0.437], ["Ga", 0.1667, 0.1667, 0.437], ["Ga", 0.3333, 0.5, 0.437], ["Ga", 0.5, 0.8333, 0.437], ["Ga", 0.5, 0.3333, 0.437], ["Ga", 0.6667, 0.6667, 0.437], ["Ga", 0.8333, 1.0, 0.437], ["Ga", 0.6667, 0.1667, 0.437], ["Ga", 0.8333, 0.5, 0.437], ["Ga", 0.0, 0.8333, 0.437], ["Ga", 1.0, 0.3333, 0.437], ["N", 0.0, 0.5, 0.4232], ["N", 0.1667, 0.8333, 0.4232], ["N", 0.0, 0.0, 0.4232], ["N", 0.1667, 0.3333, 0.4232], ["N", 0.3333, 0.6667, 0.4232], ["N", 0.3333, 0.1667, 0.4232], ["N", 0.5, 0.5, 0.4232], ["N", 0.6667, 0.8333, 0.4232], ["N", 0.5, 0.0, 0.4232], ["N", 0.6667, 0.3333, 0.4232], ["N", 0.8333, 0.6667, 0.4232], ["N", 0.8333, 0.1667, 0.4232], ["Ga", 0.0, 0.5, 0.381], ["Ga", 0.1667, 0.8333, 0.381], ["Ga", 0.0, 0.0, 0.381], ["Ga", 0.1667, 0.3333, 0.381], ["Ga", 0.3333, 0.6667, 0.381], ["Ga", 0.3333, 0.1667, 0.381], ["Ga", 0.5, 0.5, 0.381], ["Ga", 0.6667, 0.8333, 0.381], ["Ga", 0.5, 0.0, 0.381], ["Ga", 0.6667, 0.3333, 0.381], ["Ga", 0.8333, 0.6667, 0.381], ["Ga", 0.8333, 0.1667, 0.381], ["N", 0.1667, 0.6667, 0.3672], ["N", 0.3333, 1.0, 0.3672], ["N", 0.1667, 0.1667, 0.3672], ["N", 0.3333, 0.5, 0.3672], ["N", 0.5, 0.8333, 0.3672], ["N", 0.5, 0.3333, 0.3672], ["N", 0.6667, 0.6667, 0.3672], ["N", 0.8333, 1.0, 0.3672], ["N", 0.6667, 0.1667, 0.3672], ["N", 0.8333, 0.5, 0.3672], ["N", 0.0, 0.8333, 0.3672], ["N", 1.0, 0.3333, 0.3672], ["H", 0.3333, 1.0, 0.3452], ["H", 0.1667, 0.1667, 0.3452], ["H", 0.3333, 0.5, 0.3452], ["H", 0.5, 0.8333, 0.3452], ["H", 0.6667, 0.6667, 0.3452], ["H", 0.6667, 0.1667, 0.3452], ["H", 0.8333, 0.5, 0.3452], ["H", 0.0, 0.8333, 0.3452], ["H", 1.0, 0.3333, 0.3452], ["Ga", 0.0022, 0.4983, 0.9995], ["Ga", 0.1751, 0.8311, 0.0015], ["Ga", 0.9888, 0.988, 0.9991], ["Ga", 0.1676, 0.3267, 0.9985], ["Ga", 0.3412, 0.6614, 0.9988], ["Ga", 0.3305, 0.1591, 0.0038], ["Ga", 0.4994, 0.4925, 0.9995], ["Ga", 0.676, 0.8354, 0.0019], ["Ga", 0.5036, 0.0008, 1.0], ["Ga", 0.6651, 0.3299, 0.0046], ["Ga", 0.8399, 0.6647, 0.9983], ["Ga", 0.8349, 0.1709, 0.0009], ["N", 0.1734, 0.662, 0.0132], ["N", 0.3376, 0.9955, 0.0156], ["N", 0.1576, 0.1548, 0.0132], ["N", 0.3343, 0.4926, 0.0135], ["N", 0.5057, 0.8325, 0.0128], ["N", 0.4989, 0.3303, 0.0165], ["N", 0.671, 0.6644, 0.0114], ["N", 0.8343, 0.0043, 0.0148], ["N", 0.6676, 0.1652, 0.016], ["N", 0.8343, 0.4999, 0.0136], ["N", 0.0033, 0.8287, 0.0128], ["N", 0.0048, 0.3344, 0.0133], ["Ga", 0.168, 0.6656, 0.0555], ["Ga", 0.3345, 0.9994, 0.0569], ["Ga", 0.1646, 0.1653, 0.0557], ["Ga", 0.3331, 0.4986, 0.0555], ["Ga", 0.5002, 0.8334, 0.0557], ["Ga", 0.4998, 0.3334, 0.0573], ["Ga", 0.6671, 0.6656, 0.0555], ["Ga", 0.8339, 0.0014, 0.0566], ["Ga", 0.6665, 0.1657, 0.057], ["Ga", 0.8342, 0.5008, 0.0562], ["Ga", 0.0007, 0.8331, 0.0556], ["Ga", 0.0012, 0.3338, 0.0555], ["N", 0.0, 0.5, 0.0698], ["N", 0.1667, 0.8333, 0.0698], ["N", 0.0, 0.0, 0.0698], ["N", 0.1667, 0.3333, 0.0698], ["N", 0.3333, 0.6667, 0.0698], ["N", 0.3333, 0.1667, 0.0698], ["N", 0.5, 0.5, 0.0698], ["N", 0.6667, 0.8333, 0.0698], ["N", 0.5, 0.0, 0.0698], ["N", 0.6667, 0.3333, 0.0698], ["N", 0.8333, 0.6667, 0.0698], ["N", 0.8333, 0.1667, 0.0698], ["Ga", 0.0, 0.5, 0.112], ["Ga", 0.1667, 0.8333, 0.112], ["Ga", 0.0, 0.0, 0.112], ["Ga", 0.1667, 0.3333, 0.112], ["Ga", 0.3333, 0.6667, 0.112], ["Ga", 0.3333, 0.1667, 0.112], ["Ga", 0.5, 0.5, 0.112], ["Ga", 0.6667, 0.8333, 0.112], ["Ga", 0.5, 0.0, 0.112], ["Ga", 0.6667, 0.3333, 0.112], ["Ga", 0.8333, 0.6667, 0.112], ["Ga", 0.8333, 0.1667, 0.112], ["N", 0.1667, 0.6667, 0.1258], ["N", 0.3333, 1.0, 0.1258], ["N", 0.1667, 0.1667, 0.1258], ["N", 0.3333, 0.5, 0.1258], ["N", 0.5, 0.8333, 0.1258], ["N", 0.5, 0.3333, 0.1258], ["N", 0.6667, 0.6667, 0.1258], ["N", 0.8333, 1.0, 0.1258], ["N", 0.6667, 0.1667, 0.1258], ["N", 0.8333, 0.5, 0.1258], ["N", 0.0, 0.8333, 0.1258], ["N", 1.0, 0.3333, 0.1258], ["Ga", 0.1667, 0.6667, 0.168], ["Ga", 0.3333, 1.0, 0.168], ["Ga", 0.1667, 0.1667, 0.168], ["Ga", 0.3333, 0.5, 0.168], ["Ga", 0.5, 0.8333, 0.168], ["Ga", 0.5, 0.3333, 0.168], ["Ga", 0.6667, 0.6667, 0.168], ["Ga", 0.8333, 1.0, 0.168], ["Ga", 0.6667, 0.1667, 0.168], ["Ga", 0.8333, 0.5, 0.168], ["Ga", 0.0, 0.8333, 0.168], ["Ga", 1.0, 0.3333, 0.168], ["N", 0.0, 0.5, 0.1818], ["N", 0.1667, 0.8333, 0.1818], ["N", 0.0, 0.0, 0.1818], ["N", 0.1667, 0.3333, 0.1818], ["N", 0.3333, 0.6667, 0.1818], ["N", 0.3333, 0.1667, 0.1818], ["N", 0.5, 0.5, 0.1818], ["N", 0.6667, 0.8333, 0.1818], ["N", 0.5, 0.0, 0.1818], ["N", 0.6667, 0.3333, 0.1818], ["N", 0.8333, 0.6667, 0.1818], ["N", 0.8333, 0.1667, 0.1818], ["Ga", 0.0, 0.5, 0.224], ["Ga", 0.1667, 0.8333, 0.224], ["Ga", 0.0, 0.0, 0.224], ["Ga", 0.1667, 0.3333, 0.224], ["Ga", 0.3333, 0.6667, 0.224], ["Ga", 0.3333, 0.1667, 0.224], ["Ga", 0.5, 0.5, 0.224], ["Ga", 0.6667, 0.8333, 0.224], ["Ga", 0.5, 0.0, 0.224], ["Ga", 0.6667, 0.3333, 0.224], ["Ga", 0.8333, 0.6667, 0.224], ["Ga", 0.8333, 0.1667, 0.224], ["N", 0.1667, 0.6667, 0.2378], ["N", 0.3333, 1.0, 0.2378], ["N", 0.1667, 0.1667, 0.2378], ["N", 0.3333, 0.5, 0.2378], ["N", 0.5, 0.8333, 0.2378], ["N", 0.5, 0.3333, 0.2378], ["N", 0.6667, 0.6667, 0.2378], ["N", 0.8333, 1.0, 0.2378], ["N", 0.6667, 0.1667, 0.2378], ["N", 0.8333, 0.5, 0.2378], ["N", 0.0, 0.8333, 0.2378], ["N", 1.0, 0.3333, 0.2378], ["H", 0.3333, 1.0, 0.2598], ["H", 0.1667, 0.1667, 0.2598], ["H", 0.3333, 0.5, 0.2598], ["H", 0.5, 0.8333, 0.2598], ["H", 0.6667, 0.6667, 0.2598], ["H", 0.6667, 0.1667, 0.2598], ["H", 0.8333, 0.5, 0.2598], ["H", 0.0, 0.8333, 0.2598], ["H", 1.0, 0.3333, 0.2598], ["Si", 0.615, 0.8763, 0.8678], ["O", 0.2206, 0.7434, 0.7626], ["O", 0.045, 0.5207, 0.7133], ["Si", 0.4922, 0.3015, 0.9524], ["O", 0.4661, 0.5237, 0.6498], ["O", 0.7514, 0.9511, 0.7856], ["N", 0.5477, 0.8436, 0.8326], ["O", 0.4216, 0.9748, 0.6741], ["O", 0.7823, 0.9455, 0.8696], ["Si", 0.7606, 0.2133, 0.7206], ["O", 0.374, 0.7986, 0.9214], ["O", 0.4849, 0.2123, 0.7769], ["Si", 0.3199, 0.6886, 0.7755], ["Si", 0.8959, 0.4705, 0.7978], ["Si", 0.5993, 0.9163, 0.798], ["Si", 0.8929, 0.8905, 0.8748], ["O", 0.8264, 0.4782, 0.9138], ["N", 0.0039, 0.4611, 0.65], ["O", 0.513, 0.5299, 0.7354], ["Si", 0.7402, 0.3366, 0.8947], ["Si", 0.2958, 0.2204, 0.7164], ["O", 0.8158, 0.1942, 0.9625], ["Si", 0.9548, 0.8344, 0.6566], ["N", 0.2992, 0.7652, 0.8662], ["O", 0.8869, 0.8446, 0.9088], ["O", 0.5373, 0.7424, 0.8893], ["O", 0.0597, 0.8193, 0.7339], ["O", 0.3525, 0.1592, 0.87], ["O", 0.3604, 0.8208, 0.6313], ["O", 0.6381, 0.2979, 0.9635], ["O", 0.0929, 0.8363, 0.6447], ["O", 0.6007, 0.0633, 0.7953], ["O", 0.8147, 0.1708, 0.6401], ["Si", 0.1966, 0.3079, 0.9264], ["O", 0.5241, 0.19, 0.8309], ["O", 0.194, 0.3498, 0.6446], ["O", 0.4615, 0.4929, 0.7919], ["O", 0.1241, 0.4991, 0.8757], ["O", 0.886, 0.5897, 0.8162], ["Si", 0.5417, 0.6894, 0.6658], ["O", 0.258, 0.1595, 0.8084], ["N", 0.3116, 0.9709, 0.908], ["O", 0.9375, 0.8533, 0.6907], ["O", 0.3957, 0.6543, 0.9618], ["O", 0.7659, 0.3525, 0.7332], ["O", 0.9541, 0.5455, 0.7674], ["O", 0.5995, 0.0964, 0.716], ["Si", 0.3764, 0.4544, 0.8225], ["O", 0.6343, 0.7015, 0.6937], ["Si", 0.0484, 0.2949, 0.8099], ["Si", 0.3728, 0.7127, 0.8384], ["O", 0.3631, 0.2432, 0.6445], ["Si", 0.8147, 0.7858, 0.9397], ["N", 0.1, 0.686, 0.9155], ["O", 0.3319, 0.463, 0.9177], ["O", 0.4764, 0.2656, 0.9184], ["O", 0.8395, 0.3087, 0.8738], ["O", 0.8714, 0.6749, 0.9521], ["Si", 0.214, 0.8707, 0.7477], ["O", 0.0565, 0.2715, 0.9079], ["O", 0.7398, 0.3388, 0.7968], ["N", 0.7241, 0.3643, 0.6475], ["Ti", 0.459, 0.6497, 0.9264], ["Si", 0.8444, 0.3085, 0.657], ["O", 0.6471, 0.713, 0.9389], ["O", 0.9956, 0.4086, 0.808], ["Si", 0.0117, 0.9293, 0.7209], ["O", 0.4216, 0.7209, 0.6774], ["O", 0.4144, 0.1785, 0.7085], ["Si", 0.0492, 0.5655, 0.6799], ["Ti", 0.1789, 0.0366, 0.8397], ["Si", 0.644, 0.5847, 0.7137], ["Si", 0.6708, 0.1701, 0.9501], ["N", 0.1081, 0.8675, 0.8275], ["O", 0.3145, 0.3402, 0.6935], ["O", 0.2778, 0.6733, 0.8096], ["O", 0.9316, 0.9476, 0.6401], ["O", 0.2054, 0.8471, 0.963], ["O", 0.5191, 0.4517, 0.9619], ["Ti", 0.004, 0.314, 0.8746], ["Si", 0.32, 0.1667, 0.7765], ["O", 0.1473, 0.0778, 0.7123], ["O", 0.632, 0.3558, 0.8744], ["O", 0.6272, 0.7974, 0.6413], ["O", 0.3042, 0.5482, 0.7599], ["O", 0.3579, 0.1685, 0.9655], ["O", 0.0469, 0.0165, 0.8668], ["Si", 0.1327, 0.6482, 0.8803], ["O", 0.4844, 0.808, 0.7751], ["O", 0.8406, 0.2618, 0.6903], ["O", 0.8164, 0.6647, 0.6454], ["O", 0.4509, 0.3878, 0.8417], ["Si", 0.3286, 0.3557, 0.6587], ["O", 0.2158, 0.1733, 0.9168], ["Si", 0.7608, 0.5127, 0.6653], ["O", 0.54, 0.0253, 0.961], ["Si", 0.5905, 0.2018, 0.7992], ["O", 0.9825, 0.5166, 0.9612], ["O", 0.866, 0.8963, 0.9667], ["O", 0.8546, 0.7586, 0.8536], ["Si", 0.4, 0.8943, 0.891], ["O", 0.3355, 0.9208, 0.7243], ["O", 0.2393, 0.0057, 0.7658], ["Si", 0.4977, 0.2825, 0.8538], ["Si", 0.8733, 0.0593, 0.7634], ["O", 0.2166, 0.3734, 0.8111], ["O", 0.9254, 0.9685, 0.7442], ["O", 0.1636, 0.3036, 0.96], ["Si", 0.9652, 0.7187, 0.8384], ["O", 0.5599, 0.9821, 0.8805], ["O", 0.7815, 0.6205, 0.7317], ["O", 0.006, 0.6432, 0.8632], ["O", 0.1899, 0.7138, 0.6764], ["Si", 0.9477, 0.5871, 0.9351], ["Si", 0.3305, 0.1351, 0.9057], ["Si", 0.4451, 0.0507, 0.7054], ["O", 0.9928, 0.1795, 0.7842], ["Si", 0.3926, 0.463, 0.7595], ["O", 0.904, 0.5797, 0.6851], ["Si", 0.3488, 0.8092, 0.6663], ["Si", 0.2411, 0.8262, 0.9314], ["N", 0.309, 0.2817, 0.7518], ["Ti", 0.8974, 0.5365, 0.7312], ["O", 0.8244, 0.1416, 0.7416], ["O", 0.6769, 0.2025, 0.9163], ["O", 0.0036, 0.2245, 0.8417], ["O", 0.6353, 0.478, 0.6877], ["O", 0.3854, 0.5739, 0.8439]]}, "structure_after_r2scan": {"lattice_angstrom": [[9.567, 5.524, 0.0], [-9.567, 5.524, 0.0], [0.0, 0.0, 46.38]], "sites_fractional": [["Ga", 0.0029, 0.4994, 0.6091], ["Ga", 0.1571, 0.8353, 0.6073], ["Ga", 0.9933, 0.9995, 0.6035], ["Ga", 0.1622, 0.3356, 0.606], ["Ga", 0.3343, 0.6825, 0.6023], ["Ga", 0.3342, 0.1782, 0.6069], ["Ga", 0.497, 0.5074, 0.605], ["Ga", 0.6679, 0.8356, 0.6038], ["Ga", 0.487, 0.9876, 0.6031], ["Ga", 0.6688, 0.3355, 0.6079], ["Ga", 0.8315, 0.6656, 0.6026], ["Ga", 0.828, 0.1656, 0.6023], ["N", 0.159, 0.6684, 0.592], ["N", 0.3268, 0.005, 0.5934], ["N", 0.164, 0.1685, 0.5918], ["N", 0.3315, 0.5085, 0.592], ["N", 0.5053, 0.8365, 0.5878], ["N", 0.5045, 0.3426, 0.5924], ["N", 0.665, 0.6661, 0.5909], ["N", 0.829, 0.0011, 0.5895], ["N", 0.6539, 0.1632, 0.5918], ["N", 0.8365, 0.5003, 0.5919], ["N", 0.9947, 0.8329, 0.5895], ["N", 0.9991, 0.3357, 0.591], ["Ga", 0.1635, 0.6661, 0.5496], ["Ga", 0.3315, 0.0008, 0.5499], ["Ga", 0.1664, 0.1669, 0.5496], ["Ga", 0.333, 0.5009, 0.5493], ["Ga", 0.5014, 0.834, 0.5472], ["Ga", 0.5017, 0.3348, 0.5499], ["Ga", 0.6663, 0.6664, 0.5487], ["Ga", 0.8327, 0.9999, 0.5483], ["Ga", 0.6643, 0.1666, 0.5494], ["Ga", 0.8345, 0.4996, 0.5498], ["Ga", 0.9997, 0.8332, 0.5485], ["Ga", 0.0008, 0.3349, 0.5493], ["N", 0.0, 0.5, 0.5352], ["N", 0.1667, 0.8333, 0.5352], ["N", 0.0, 0.0, 0.5352], ["N", 0.1667, 0.3333, 0.5352], ["N", 0.3333, 0.6667, 0.5352], ["N", 0.3333, 0.1667, 0.5352], ["N", 0.5, 0.5, 0.5352], ["N", 0.6667, 0.8333, 0.5352], ["N", 0.5, 0.0, 0.5352], ["N", 0.6667, 0.3333, 0.5352], ["N", 0.8333, 0.6667, 0.5352], ["N", 0.8333, 0.1667, 0.5352], ["Ga", 0.0, 0.5, 0.493], ["Ga", 0.1667, 0.8333, 0.493], ["Ga", 0.0, 0.0, 0.493], ["Ga", 0.1667, 0.3333, 0.493], ["Ga", 0.3333, 0.6667, 0.493], ["Ga", 0.3333, 0.1667, 0.493], ["Ga", 0.5, 0.5, 0.493], ["Ga", 0.6667, 0.8333, 0.493], ["Ga", 0.5, 0.0, 0.493], ["Ga", 0.6667, 0.3333, 0.493], ["Ga", 0.8333, 0.6667, 0.493], ["Ga", 0.8333, 0.1667, 0.493], ["N", 0.1667, 0.6667, 0.4792], ["N", 0.3333, 1.0, 0.4792], ["N", 0.1667, 0.1667, 0.4792], ["N", 0.3333, 0.5, 0.4792], ["N", 0.5, 0.8333, 0.4792], ["N", 0.5, 0.3333, 0.4792], ["N", 0.6667, 0.6667, 0.4792], ["N", 0.8333, 1.0, 0.4792], ["N", 0.6667, 0.1667, 0.4792], ["N", 0.8333, 0.5, 0.4792], ["N", 0.0, 0.8333, 0.4792], ["N", 1.0, 0.3333, 0.4792], ["Ga", 0.1667, 0.6667, 0.437], ["Ga", 0.3333, 1.0, 0.437], ["Ga", 0.1667, 0.1667, 0.437], ["Ga", 0.3333, 0.5, 0.437], ["Ga", 0.5, 0.8333, 0.437], ["Ga", 0.5, 0.3333, 0.437], ["Ga", 0.6667, 0.6667, 0.437], ["Ga", 0.8333, 1.0, 0.437], ["Ga", 0.6667, 0.1667, 0.437], ["Ga", 0.8333, 0.5, 0.437], ["Ga", 0.0, 0.8333, 0.437], ["Ga", 1.0, 0.3333, 0.437], ["N", 0.0, 0.5, 0.4232], ["N", 0.1667, 0.8333, 0.4232], ["N", 0.0, 0.0, 0.4232], ["N", 0.1667, 0.3333, 0.4232], ["N", 0.3333, 0.6667, 0.4232], ["N", 0.3333, 0.1667, 0.4232], ["N", 0.5, 0.5, 0.4232], ["N", 0.6667, 0.8333, 0.4232], ["N", 0.5, 0.0, 0.4232], ["N", 0.6667, 0.3333, 0.4232], ["N", 0.8333, 0.6667, 0.4232], ["N", 0.8333, 0.1667, 0.4232], ["Ga", 0.0, 0.5, 0.381], ["Ga", 0.1667, 0.8333, 0.381], ["Ga", 0.0, 0.0, 0.381], ["Ga", 0.1667, 0.3333, 0.381], ["Ga", 0.3333, 0.6667, 0.381], ["Ga", 0.3333, 0.1667, 0.381], ["Ga", 0.5, 0.5, 0.381], ["Ga", 0.6667, 0.8333, 0.381], ["Ga", 0.5, 0.0, 0.381], ["Ga", 0.6667, 0.3333, 0.381], ["Ga", 0.8333, 0.6667, 0.381], ["Ga", 0.8333, 0.1667, 0.381], ["N", 0.1667, 0.6667, 0.3672], ["N", 0.3333, 1.0, 0.3672], ["N", 0.1667, 0.1667, 0.3672], ["N", 0.3333, 0.5, 0.3672], ["N", 0.5, 0.8333, 0.3672], ["N", 0.5, 0.3333, 0.3672], ["N", 0.6667, 0.6667, 0.3672], ["N", 0.8333, 1.0, 0.3672], ["N", 0.6667, 0.1667, 0.3672], ["N", 0.8333, 0.5, 0.3672], ["N", 0.0, 0.8333, 0.3672], ["N", 1.0, 0.3333, 0.3672], ["H", 0.3333, 1.0, 0.3452], ["H", 0.1667, 0.1667, 0.3452], ["H", 0.3333, 0.5, 0.3452], ["H", 0.5, 0.8333, 0.3452], ["H", 0.6667, 0.6667, 0.3452], ["H", 0.6667, 0.1667, 0.3452], ["H", 0.8333, 0.5, 0.3452], ["H", 0.0, 0.8333, 0.3452], ["H", 1.0, 0.3333, 0.3452], ["Ga", 0.0033, 0.4994, 0.9993], ["Ga", 0.1761, 0.8318, 0.0013], ["Ga", 0.9891, 0.989, 0.9996], ["Ga", 0.1689, 0.3277, 0.9981], ["Ga", 0.343, 0.6624, 0.9985], ["Ga", 0.3316, 0.1593, 0.0036], ["Ga", 0.5003, 0.4928, 0.9993], ["Ga", 0.6819, 0.8368, 0.9997], ["Ga", 0.5055, 0.0001, 0.9997], ["Ga", 0.6657, 0.33, 0.0044], ["Ga", 0.8398, 0.6644, 0.9979], ["Ga", 0.8361, 0.172, 0.0007], ["N", 0.1746, 0.663, 0.0131], ["N", 0.3393, 0.9957, 0.0154], ["N", 0.1594, 0.156, 0.0132], ["N", 0.3353, 0.493, 0.0134], ["N", 0.5098, 0.8328, 0.0122], ["N", 0.4998, 0.3304, 0.0164], ["N", 0.6716, 0.6641, 0.0115], ["N", 0.8358, 0.0059, 0.0149], ["N", 0.6685, 0.1657, 0.0159], ["N", 0.835, 0.5, 0.0136], ["N", 0.0038, 0.8292, 0.0126], ["N", 0.0062, 0.3356, 0.0132], ["Ga", 0.1682, 0.6657, 0.0554], ["Ga", 0.3348, 0.9994, 0.0567], ["Ga", 0.1648, 0.1656, 0.0556], ["Ga", 0.3331, 0.4987, 0.0553], ["Ga", 0.5013, 0.8335, 0.0551], ["Ga", 0.4999, 0.3335, 0.0572], ["Ga", 0.6671, 0.6659, 0.0552], ["Ga", 0.8334, 0.0013, 0.0565], ["Ga", 0.6665, 0.1657, 0.0569], ["Ga", 0.8341, 0.5009, 0.056], ["Ga", 0.0005, 0.8329, 0.0555], ["Ga", 0.0013, 0.334, 0.0554], ["N", 0.0, 0.5, 0.0698], ["N", 0.1667, 0.8333, 0.0698], ["N", 0.0, 0.0, 0.0698], ["N", 0.1667, 0.3333, 0.0698], ["N", 0.3333, 0.6667, 0.0698], ["N", 0.3333, 0.1667, 0.0698], ["N", 0.5, 0.5, 0.0698], ["N", 0.6667, 0.8333, 0.0698], ["N", 0.5, 0.0, 0.0698], ["N", 0.6667, 0.3333, 0.0698], ["N", 0.8333, 0.6667, 0.0698], ["N", 0.8333, 0.1667, 0.0698], ["Ga", 0.0, 0.5, 0.112], ["Ga", 0.1667, 0.8333, 0.112], ["Ga", 0.0, 0.0, 0.112], ["Ga", 0.1667, 0.3333, 0.112], ["Ga", 0.3333, 0.6667, 0.112], ["Ga", 0.3333, 0.1667, 0.112], ["Ga", 0.5, 0.5, 0.112], ["Ga", 0.6667, 0.8333, 0.112], ["Ga", 0.5, 0.0, 0.112], ["Ga", 0.6667, 0.3333, 0.112], ["Ga", 0.8333, 0.6667, 0.112], ["Ga", 0.8333, 0.1667, 0.112], ["N", 0.1667, 0.6667, 0.1258], ["N", 0.3333, 1.0, 0.1258], ["N", 0.1667, 0.1667, 0.1258], ["N", 0.3333, 0.5, 0.1258], ["N", 0.5, 0.8333, 0.1258], ["N", 0.5, 0.3333, 0.1258], ["N", 0.6667, 0.6667, 0.1258], ["N", 0.8333, 1.0, 0.1258], ["N", 0.6667, 0.1667, 0.1258], ["N", 0.8333, 0.5, 0.1258], ["N", 0.0, 0.8333, 0.1258], ["N", 1.0, 0.3333, 0.1258], ["Ga", 0.1667, 0.6667, 0.168], ["Ga", 0.3333, 1.0, 0.168], ["Ga", 0.1667, 0.1667, 0.168], ["Ga", 0.3333, 0.5, 0.168], ["Ga", 0.5, 0.8333, 0.168], ["Ga", 0.5, 0.3333, 0.168], ["Ga", 0.6667, 0.6667, 0.168], ["Ga", 0.8333, 1.0, 0.168], ["Ga", 0.6667, 0.1667, 0.168], ["Ga", 0.8333, 0.5, 0.168], ["Ga", 0.0, 0.8333, 0.168], ["Ga", 1.0, 0.3333, 0.168], ["N", 0.0, 0.5, 0.1818], ["N", 0.1667, 0.8333, 0.1818], ["N", 0.0, 0.0, 0.1818], ["N", 0.1667, 0.3333, 0.1818], ["N", 0.3333, 0.6667, 0.1818], ["N", 0.3333, 0.1667, 0.1818], ["N", 0.5, 0.5, 0.1818], ["N", 0.6667, 0.8333, 0.1818], ["N", 0.5, 0.0, 0.1818], ["N", 0.6667, 0.3333, 0.1818], ["N", 0.8333, 0.6667, 0.1818], ["N", 0.8333, 0.1667, 0.1818], ["Ga", 0.0, 0.5, 0.224], ["Ga", 0.1667, 0.8333, 0.224], ["Ga", 0.0, 0.0, 0.224], ["Ga", 0.1667, 0.3333, 0.224], ["Ga", 0.3333, 0.6667, 0.224], ["Ga", 0.3333, 0.1667, 0.224], ["Ga", 0.5, 0.5, 0.224], ["Ga", 0.6667, 0.8333, 0.224], ["Ga", 0.5, 0.0, 0.224], ["Ga", 0.6667, 0.3333, 0.224], ["Ga", 0.8333, 0.6667, 0.224], ["Ga", 0.8333, 0.1667, 0.224], ["N", 0.1667, 0.6667, 0.2378], ["N", 0.3333, 1.0, 0.2378], ["N", 0.1667, 0.1667, 0.2378], ["N", 0.3333, 0.5, 0.2378], ["N", 0.5, 0.8333, 0.2378], ["N", 0.5, 0.3333, 0.2378], ["N", 0.6667, 0.6667, 0.2378], ["N", 0.8333, 1.0, 0.2378], ["N", 0.6667, 0.1667, 0.2378], ["N", 0.8333, 0.5, 0.2378], ["N", 0.0, 0.8333, 0.2378], ["N", 1.0, 0.3333, 0.2378], ["H", 0.3333, 1.0, 0.2598], ["H", 0.1667, 0.1667, 0.2598], ["H", 0.3333, 0.5, 0.2598], ["H", 0.5, 0.8333, 0.2598], ["H", 0.6667, 0.6667, 0.2598], ["H", 0.6667, 0.1667, 0.2598], ["H", 0.8333, 0.5, 0.2598], ["H", 0.0, 0.8333, 0.2598], ["H", 1.0, 0.3333, 0.2598], ["Si", 0.6139, 0.8752, 0.8677], ["O", 0.2239, 0.743, 0.7621], ["O", 0.0464, 0.5243, 0.714], ["Si", 0.491, 0.2994, 0.9522], ["O", 0.4645, 0.524, 0.6501], ["O", 0.752, 0.9545, 0.7858], ["N", 0.5475, 0.8424, 0.8326], ["O", 0.425, 0.9772, 0.6739], ["O", 0.781, 0.9438, 0.8701], ["Si", 0.7628, 0.2162, 0.7211], ["O", 0.3722, 0.7966, 0.9211], ["O", 0.489, 0.2185, 0.7774], ["Si", 0.3203, 0.6854, 0.7754], ["Si", 0.8956, 0.4672, 0.7983], ["Si", 0.5972, 0.9127, 0.7978], ["Si", 0.8893, 0.8859, 0.8752], ["O", 0.8247, 0.4791, 0.914], ["N", 0.0058, 0.4642, 0.6504], ["O", 0.5124, 0.5288, 0.7354], ["Si", 0.7409, 0.3384, 0.8946], ["Si", 0.2962, 0.2202, 0.7168], ["O", 0.8162, 0.1939, 0.9625], ["Si", 0.9567, 0.8364, 0.6569], ["N", 0.298, 0.7652, 0.8659], ["O", 0.8831, 0.843, 0.9095], ["O", 0.5343, 0.7407, 0.8891], ["O", 0.0623, 0.8209, 0.734], ["O", 0.3533, 0.1557, 0.8696], ["O", 0.3603, 0.8196, 0.6317], ["O", 0.6372, 0.2964, 0.9634], ["O", 0.0942, 0.8381, 0.6445], ["O", 0.5861, 0.0528, 0.7944], ["O", 0.8164, 0.1738, 0.6405], ["Si", 0.1944, 0.3063, 0.926], ["O", 0.5318, 0.1931, 0.8312], ["O", 0.1928, 0.348, 0.6446], ["O", 0.4631, 0.4934, 0.792], ["O", 0.1244, 0.4994, 0.8757], ["O", 0.8737, 0.5757, 0.8181], ["Si", 0.5404, 0.6894, 0.6662], ["O", 0.2598, 0.1555, 0.8088], ["N", 0.3119, 0.9704, 0.908], ["O", 0.939, 0.8545, 0.6909], ["O", 0.389, 0.6505, 0.9613], ["O", 0.7693, 0.3558, 0.7338], ["O", 0.9532, 0.5518, 0.7687], ["O", 0.6017, 0.1, 0.716], ["Si", 0.3782, 0.4542, 0.8225], ["O", 0.6341, 0.7023, 0.6939], ["Si", 0.0507, 0.2956, 0.81], ["Si", 0.3721, 0.7114, 0.8383], ["O", 0.3631, 0.2442, 0.6443], ["Si", 0.8056, 0.7799, 0.9398], ["N", 0.0994, 0.6858, 0.9156], ["O", 0.3283, 0.4613, 0.9171], ["O", 0.4754, 0.2636, 0.9184], ["O", 0.8405, 0.3128, 0.8734], ["O", 0.8689, 0.6743, 0.9523], ["Si", 0.2171, 0.8708, 0.7476], ["O", 0.0534, 0.2689, 0.9079], ["O", 0.7464, 0.3266, 0.7957], ["N", 0.7263, 0.3672, 0.6476], ["Ti", 0.4528, 0.6482, 0.9257], ["Si", 0.8463, 0.3113, 0.6575], ["O", 0.6391, 0.7057, 0.9386], ["O", 0.0028, 0.4129, 0.8078], ["Si", 0.0129, 0.9301, 0.7212], ["O", 0.4206, 0.7211, 0.6778], ["O", 0.4145, 0.1786, 0.7083], ["Si", 0.0505, 0.5682, 0.6805], ["Ti", 0.1726, 0.0277, 0.8391], ["Si", 0.6442, 0.5858, 0.714], ["Si", 0.6716, 0.1701, 0.9497], ["N", 0.0958, 0.86, 0.826], ["O", 0.3136, 0.3393, 0.6937], ["O", 0.278, 0.6728, 0.8094], ["O", 0.933, 0.9491, 0.6403], ["O", 0.2052, 0.8466, 0.9629], ["O", 0.5166, 0.4488, 0.9619], ["Ti", 0.0037, 0.3145, 0.8745], ["Si", 0.3228, 0.1669, 0.7768], ["O", 0.1478, 0.0779, 0.7123], ["O", 0.6305, 0.3568, 0.8749], ["O", 0.6245, 0.7961, 0.6413], ["O", 0.3014, 0.5436, 0.7599], ["O", 0.3571, 0.1665, 0.9654], ["O", 0.0449, 0.0093, 0.8672], ["Si", 0.132, 0.6482, 0.8802], ["O", 0.4864, 0.7997, 0.775], ["O", 0.8427, 0.2655, 0.6907], ["O", 0.8184, 0.6663, 0.6456], ["O", 0.4512, 0.3864, 0.8418], ["Si", 0.3277, 0.3552, 0.6589], ["O", 0.2159, 0.1735, 0.9162], ["Si", 0.762, 0.5146, 0.6658], ["O", 0.5412, 0.0249, 0.9607], ["Si", 0.5914, 0.1988, 0.7991], ["O", 0.981, 0.5171, 0.9613], ["O", 0.8484, 0.887, 0.9678], ["O", 0.8464, 0.7514, 0.8545], ["Si", 0.3994, 0.893, 0.8907], ["O", 0.3372, 0.9201, 0.7238], ["O", 0.2462, 0.0069, 0.7656], ["Si", 0.4981, 0.2812, 0.8537], ["Si", 0.8743, 0.0606, 0.7636], ["O", 0.2184, 0.3703, 0.8113], ["O", 0.9256, 0.9686, 0.7444], ["O", 0.1628, 0.3004, 0.9599], ["Si", 0.9561, 0.7118, 0.8387], ["O", 0.5595, 0.9814, 0.8806], ["O", 0.7829, 0.6242, 0.7317], ["O", 0.005, 0.6448, 0.8637], ["O", 0.1901, 0.7174, 0.6769], ["Si", 0.9473, 0.588, 0.9351], ["Si", 0.3301, 0.134, 0.9053], ["Si", 0.4471, 0.0523, 0.7054], ["O", 0.9945, 0.1807, 0.7842], ["Si", 0.3925, 0.4612, 0.7597], ["O", 0.9047, 0.581, 0.6854], ["Si", 0.3492, 0.8106, 0.6668], ["Si", 0.2407, 0.8259, 0.9313], ["N", 0.3093, 0.2804, 0.7521], ["Ti", 0.8994, 0.54, 0.7322], ["O", 0.8265, 0.1433, 0.7416], ["O", 0.6787, 0.2037, 0.9161], ["O", 0.0026, 0.2236, 0.8416], ["O", 0.636, 0.4801, 0.6878], ["O", 0.3848, 0.5727, 0.8438]]}, "definitions": "The barrier for holes is the channel's valence edge less the insulator's, and that for electrons is the insulator's conduction edge less the channel's. By our own rule, the glass's valence edge passes over one filled level for every 20 anions, which in oxides usually puts it 0.2 to 0.7 eV under the highest, and with nitrogen can put it further. Its conduction edge passes over up to as many empty levels that are spread over fewer than ten atoms.", "run_times": ["r²SCAN and HSE06 on the channel's crystal (4 atoms): 11 s on 16 vCPUs (Intel Xeon).", "melt, quench and vibrations of the glass with PET-MAD, 6 runs (116 atoms): 2,760 to 3,113 s each on 4 vCPUs (AMD EPYC).", "r²SCAN relaxation of the glass in the DFT code, 6 runs (116 atoms): 142 to 260 s each on 16 vCPUs (AMD EPYC).", "levels of the glass in the DFT code, once with HSE06 and twice with dielectric-dependent PBE0, 6 runs (116 atoms): 180 to 379 s each on 16 vCPUs (AMD EPYC, Intel Xeon).", "melt and quench of the insulator on the channel with PET-MAD, 10 runs (296 atoms): 544 to 1,704 s each on 16 vCPUs (AMD EPYC, Intel Xeon).", "r²SCAN relaxation of the stack in the DFT code, 10 runs (386 atoms): 368 to 1,121 s each on 16 vCPUs (AMD EPYC, Intel Xeon)."]}